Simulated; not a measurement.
{"formula": "PuCoC2", "space_group": "Amm2", "property": "Bader charges", "method": {"name": "r²SCAN, with Bader's analysis of the density", "program": "our DFT code", "known_error": "In our tests on over 100 crystals, our DFT code's and VASP's mean charges of an element differed by 0.01 e in the median, and by about 0.3 e at most, in perchlorates, where our DFT code's match a calculation with all the electrons."}, "notes": ["A Bader charge is not an oxidation state: in a salt it's usually smaller, and in an alloy it also counts how the atoms share the space.", "Our own script averages the atoms' charges, and gives any maximum of the density on a bond between two like atoms of a non-metal or metalloid to those atoms.", "Electrons between the atoms, as in an electride, count as an atom's unless the density has a maximum there.", "The values leave out spin–orbit coupling.", "The remaining notes are on the crystal's structure and ground state.", "The crystal lies 6 meV per atom above another structure of this formula, one built by analogy with a form of CeCoC₂, in space group Cc.", "A real form can lie above another if it is made at high pressure or temperature. DFT can also misrank two forms, as r²SCAN puts rutile above anatase, and hcp Co above bcc.", "r²SCAN puts the magnetic metals Cr, Fe and Co too low in energy beside many of their compounds, so one that has been made can seem unstable, most of all where that element is among its competing phases.", "A partly filled 5f shell has several states in r²SCAN, and a calculation can end in one that is up to 0.1 eV per atom above the lowest, with another gap and another ranking of the magnetic orders. In our tests, r²SCAN's volumes for metals with moments on plutonium ran from 6% too small to 10% too large.", "The ground state's moments on plutonium are the spins alone, without the orbital moments that spin–orbit coupling brings. The real moments on plutonium, and their order, may be quite different, and in many such metals they vanish.", "DFT can miss strong correlation in the 5f bands of plutonium, so the real states at the Fermi level may be quite different.", "r²SCAN can give a metal moments that are too large, or that the real one lacks, and can choose the wrong order."], "caution": "The crystal's structure or ground state is in some doubt; see the notes after the results.", "values": {"mean_charges_e": {"Pu": 1.64, "Co": 0.23, "C": -0.93}, "mean_basin_volumes_Å3": {"Pu": 18.0, "Co": 11.5, "C": 9.8}}, "structure": {"cell": {"a": 3.672, "b": 4.561, "c": 5.873}, "sites": [["Pu", "2a", 0, 0, 0], ["Co", "2b", 0.5, 0, 0.3854], ["C", "4e", 0.5, 0.1534, 0.6937]], "relaxed_in": "r²SCAN", "starting_structure": "a calculated one from the Materials Project"}, "ground_state": {"method": "r²SCAN", "program": "our DFT code", "energy_above_hull_meV_per_atom": 6, "magnetic_order": "antiferromagnetic"}, "notes_on_the_results": {"notes": ["The remaining notes are on the crystal's structure and ground state.", "Spin–orbit coupling takes the ground state's density of states at the Fermi level from 0.32 to 0.70 per eV per atom. So large a change may come from a sharp peak, and is then unreliable."]}, "run_times": {"this_property": ["Our DFT code, r²SCAN single point with Bader charges (8 atoms, 980 k-points, spin-polarised): 37 s on 16 vCPUs (AMD EPYC)."]}}